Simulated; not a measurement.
{"formula": "LaPd2Zn3", "space_group": "P6/mmm", "property": "Bader charges", "method": {"name": "r²SCAN, with Bader's analysis of the density", "program": "our DFT code", "known_error": "In our tests on over 100 crystals, our DFT code's and VASP's mean charges of an element differed by 0.01 e in the median, and by about 0.3 e at most, in perchlorates, where our DFT code's match a calculation with all the electrons."}, "notes": ["A Bader charge is not an oxidation state: in a salt it's usually smaller, and in an alloy it also counts how the atoms share the space.", "Our own script averages the atoms' charges, and gives any maximum of the density on a bond between two like atoms of a non-metal or metalloid to those atoms.", "Electrons between the atoms, as in an electride, count as an atom's unless the density has a maximum there."], "structure": {"cell": {"a": 5.412, "c": 4.276}, "sites": [["La", "1a", 0, 0, 0], ["Pd", "2c", "1/3", "2/3", 0], ["Zn", "3g", 0.5, 0, 0.5]], "relaxed_in": "r²SCAN", "starting_structure": "a calculated one from the Open Quantum Materials Database"}, "values": {"mean_charges_e": {"La": 1.49, "Pd": -0.78, "Zn": 0.02}, "mean_basin_volumes_Å3": {"La": 22.4, "Pd": 19.6, "Zn": 15.7}}, "ground_state": {"method": "r²SCAN", "program": "our DFT code", "energy_above_hull_meV_per_atom": 0, "magnetic_order": "none"}, "run_times": {"this_property": ["Our DFT code, r²SCAN single point with Bader charges (6 atoms, 972 k-points): 18 s on 4 vCPUs (AMD EPYC)."]}}